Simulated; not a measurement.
{"formula": "Mo2Ga2Al7", "space_group": "C2/m", "property": "Bader charges", "method": {"name": "r²SCAN, with Bader's analysis of the density", "program": "our DFT code", "known_error": "In our tests on over 100 crystals, our DFT code's and VASP's mean charges of an element differed by 0.01 e in the median, and by about 0.3 e at most, in perchlorates, where our DFT code's match a calculation with all the electrons."}, "notes": ["Sites are numbered by element in the order of the structure's list, and are given only where an element's atoms differ by 0.05 e or more.", "A Bader charge is not an oxidation state: in a salt it's usually smaller, and in an alloy it also counts how the atoms share the space.", "Our own script averages the atoms' charges, and gives any maximum of the density on a bond between two like atoms of a non-metal or metalloid to those atoms.", "Electrons between the atoms, as in an electride, count as an atom's unless the density has a maximum there."], "structure": {"cell": {"a": 6.999, "b": 8.189, "c": 6.518, "beta": 110.03}, "sites": [["Mo", "4i", 0.3902, 0, 0.6997], ["Ga", "4g", 0, 0.2657, 0], ["Al", "2c", 0, 0, 0.5], ["Al", "4i", 0.2079, 0, 0.9867], ["Al", "8j", 0.1901, 0.3038, 0.6586]], "relaxed_in": "r²SCAN", "starting_structure": "a calculated one from the Alexandria database"}, "values": {"mean_charges_e": {"Mo": -2.1, "Ga": -1.34, "Al": 0.98}, "charges_of_unlike_sites_e": {"Al1": 0.94, "Al2": 1.13, "Al3": 0.91}, "mean_basin_volumes_Å3": {"Mo": 26.3, "Ga": 21.5, "Al": 11.4}}, "ground_state": {"method": "r²SCAN", "program": "our DFT code", "energy_above_hull_meV_per_atom": 91, "magnetic_order": "none"}, "run_times": {"this_property": ["Our DFT code, r²SCAN single point with Bader charges (11 atoms, 504 k-points): 24 s on 16 vCPUs (AMD EPYC)."]}}